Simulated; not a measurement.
{"material": "Two layers of GaSe-type AlS, antiparallel", "series": ["One layer on GaSe-type AlS, antiparallel, on a common lattice: the upper layer changes", "GaSe-type AlS on one layer, antiparallel, on a common lattice: the lower layer changes", "Bilayers of one compound, of GaSe's type, with a centre of inversion: the compound changes"], "method": "Plane-wave PAW DFT in VASP, with static nuclei and a dipole correction, for a free-standing stack. It's relaxed in r²SCAN+rVV10 at 380 eV and 12×12 k-points, and again in each of rev-vdW-DF2, optB86b-vdW and LDA, on that method's own lattice. The lattice is the lone layer's. HSE06-D3(BJ) gives single points on the r²SCAN+rVV10 structures, at 350 eV and 9×9 k-points. Levels are generalised Kohn–Sham ones, on the mesh and the lines of symmetry, or for HSE06 on its mesh and at the main method's edges and valleys. Spin–orbit coupling is left out unless it's named, and starts with spin were tried in r²SCAN+rVV10. Each layer's type of structure is assumed, and it may never have been made in that form. The whole upper layer is shifted along the cell's long diagonal, and at each shift only its mean place in the plane is held. Each stacking keeps its symmetry, which in the hollows is threefold. Barriers and stresses are read from a Fourier series through those energies and slopes. Real bilayers switch by moving their walls, so the barrier gives no coercive field. The FFT grids are set by hand, so that compared runs share them, and VASP warns wherever one is under its accurate size.", "definitions": "In the eclipsed stacking the facing anions lie over each other, and the hollow ones are a third and two thirds of the cell's long diagonal from it. A stacking's letters are its planes' sites from the bottom, with capitals for the anions and a space between layers. Two layers are parallel if the sites run the same way from the first plane of each to its second. The binding energy is against the layers alone on the same lattice, per area of one interface, and a spacing is between the facing planes of atoms.", "known_errors": ["Against measurements, r²SCAN+rVV10's mean absolute error, as a share of their mean, is 16% for the steps of BN's and four dichalcogenides' parallel stacks of 2 to 6 layers (chiefly Wang et al., arXiv:2108.07659, and Cao et al., arXiv:2407.20303; 14 values, mostly too low; 18% in changes between like cases, with 13 of 16 the right way; mark met); 2.8% for a BN bilayer's steps up to 1.7 GPa (arXiv:2609.30491; 5 values, mostly too high; 13% in changes between like cases, with 10 of 10 the right way; mark met); 6% for the splittings at K between the layers of WSe₂ (2 values; 36% in changes between like cases, with 1 of 1 the right way; mark met); 7% for bilayers' shear modes (10 values, mostly too low; 29% in changes between like cases, with 4 of 4 the right way; mark met); 6% for their breathing modes (7 values, mostly too low; 48% in changes between like cases, with 5 of 5 the right way; mark met); 51% for a shear wall's width in WS₂ (Weston et al., arXiv:1911.12664, who don't define it; 1 value, too high; mark missed); 0.3% for hexagonal layers' lattice constants, against their bulk crystals' (11 values, mostly too high; 2.2% in changes between like cases, with 53 of 53 the right way; mark met); 1.6% for the distances between layers' middles, against their bulk crystals' (13 values, mostly too high; 3.4% in changes between like cases, with 67 of 67 the right way; mark met). The marks are our own, and were set beforehand.", "Barriers and binding energies weren't checked against measurements. In an early sample of these bilayers, the bridge's energy differs from the RPA's by 6% (40 cases, and 30% at worst) in r²SCAN+rVV10, and by 77% (40 cases, mostly above, and 124% at worst) in HSE06-D3(BJ). Neither the RPA nor HSE06-D3(BJ) has its own spacings, on which that energy depends steeply.", "The LDA has no long-range dispersion. Its binding energies in an early sample of bilayers differ from r²SCAN+rVV10's by 34% (144 cases, mostly below, and 50% at worst).", "In an early sample, Quantum ESPRESSO differs from VASP by 7% (47 cases, mostly below, and at worst −9.9 against +1.9 mV) in the step, and 11% (56 cases, mostly below, and 18% at worst) in the bridge's energy. Each such percentage is the sum of the differences' sizes over the sum of the values'. A later case can differ by more than the sample's worst.", "A Janus layer's own step differs between the codes through Quantum ESPRESSO's potentials, which were made for PBE. In one MoSSe layer its step is 11% under VASP's with PseudoDojo's and 5% over with SG15's, while harder potentials move VASP's by under 2%.", "Band edges and gaps weren't checked against measurements. These methods' gaps, HSE06's included, are usually under a free layer's quasiparticle gap."], "layers_from_the_bottom": [{"layer": "GaSe-type AlS", "structure": "of GaSe's type", "r²SCAN+rVV10": {"own_lattice_constant_A": 3.557, "strain_percent": 0.0, "size_of_its_own_step_V": 0.0}}], "symmetry": "The pair has a centre of inversion at every shift, so no stacking has a dipole, and it isn't a sliding ferroelectric.", "lattice_constant_A": {"r²SCAN+rVV10": 3.557, "rev-vdW-DF2": 3.566, "optB86b-vdW": 3.561, "LDA": 3.513}, "binding_energy_in_the_lower_hollow_meV_per_A2": {"r²SCAN+rVV10": 14.67, "LDA": 8.09}, "stackings": {"first hollow": {"sites": "AbbA BaaB", "spacing_A": {"r²SCAN+rVV10": 3.275, "rev-vdW-DF2": 3.192, "optB86b-vdW": 3.199, "LDA": 3.104}, "upward_force_left_on_the_upper_layer_eV_per_A_per_cell": {"HSE06-D3(BJ)": -0.062}, "shear_mode_of_rigid_layers_per_cm": {"r²SCAN+rVV10": 19.3, "rev-vdW-DF2": 19.7, "optB86b-vdW": 19.6, "LDA": 19.8}, "breathing_mode_of_rigid_layers_per_cm": {"r²SCAN+rVV10": 39.4, "rev-vdW-DF2": 41.5, "optB86b-vdW": 41.3, "LDA": 39.6}, "gap_eV": {"r²SCAN+rVV10": 2.08, "rev-vdW-DF2": 1.793, "rev-vdW-DF2 with spin–orbit coupling": 1.793, "optB86b-vdW": 1.812, "LDA": 1.673, "HSE06": 2.526}, "valence_and_conduction_edges_against_the_vacuum_above_eV": {"r²SCAN+rVV10": [-6.226, -4.146], "rev-vdW-DF2": [-6.213, -4.42], "rev-vdW-DF2 with spin–orbit coupling": [-6.213, -4.42], "optB86b-vdW": [-6.194, -4.382], "LDA": [-6.194, -4.521], "HSE06": [-6.568, -4.042]}, "their_places": {"r²SCAN+rVV10": ["0.27 of the way from Γ to K, with 50% and 50% on the layers from the bottom", "M, with 50% and 50% on the layers from the bottom"], "rev-vdW-DF2 with spin–orbit coupling": ["0.27 of the way from Γ to K, with 50% and 50% on the layers from the bottom", "M, with 50% and 50% on the layers from the bottom"], "HSE06": ["0.27 of the way from Γ to K, with 50% and 50% on the layers from the bottom", "M, with 50% and 50% on the layers from the bottom"]}}, "second hollow": {"sites": "AbbA CbbC", "energy_over_the_first_hollow_meV_per_cell": {"r²SCAN+rVV10": 3.8, "rev-vdW-DF2": 1.49, "optB86b-vdW": 1.44, "LDA": 5.11, "HSE06-D3(BJ)": 2.3}, "spacing_A": {"r²SCAN+rVV10": 3.27, "rev-vdW-DF2": 3.167, "optB86b-vdW": 3.179, "LDA": 3.089}, "upward_force_left_on_the_upper_layer_eV_per_A_per_cell": {"HSE06-D3(BJ)": -0.061}, "shear_mode_of_rigid_layers_per_cm": {"r²SCAN+rVV10": 18.5, "rev-vdW-DF2": 20.0, "optB86b-vdW": 19.7, "LDA": 18.9}, "breathing_mode_of_rigid_layers_per_cm": {"r²SCAN+rVV10": 37.2, "rev-vdW-DF2": 39.6, "optB86b-vdW": 39.4, "LDA": 36.5}, "gap_eV": {"r²SCAN+rVV10": 2.153, "rev-vdW-DF2": 1.87, "rev-vdW-DF2 with spin–orbit coupling": 1.869, "optB86b-vdW": 1.89, "LDA": 1.76, "HSE06": 2.604}, "valence_and_conduction_edges_against_the_vacuum_above_eV": {"r²SCAN+rVV10": [-6.219, -4.067], "rev-vdW-DF2": [-6.202, -4.332], "rev-vdW-DF2 with spin–orbit coupling": [-6.201, -4.332], "optB86b-vdW": [-6.183, -4.294], "LDA": [-6.181, -4.422], "HSE06": [-6.561, -3.958]}, "their_places": {"r²SCAN+rVV10": ["0.30 of the way from Γ to K, with 50% and 50% on the layers from the bottom", "M, with 50% and 50% on the layers from the bottom"], "rev-vdW-DF2 with spin–orbit coupling": ["0.27 of the way from Γ to K, with 50% and 50% on the layers from the bottom", "0.96 of the way from Γ to M, with 50% and 50% on the layers from the bottom"], "HSE06": ["0.30 of the way from Γ to K, with 50% and 50% on the layers from the bottom", "M, with 50% and 50% on the layers from the bottom"]}}, "bridge": {"sites": "midway between the hollows", "energy_over_the_first_hollow_meV_per_cell": {"r²SCAN+rVV10": 12.81, "LDA": 12.86, "HSE06-D3(BJ)": 16.42}, "spacing_A": {"r²SCAN+rVV10": 3.369, "LDA": 3.207}, "upward_force_left_on_the_upper_layer_eV_per_A_per_cell": {"HSE06-D3(BJ)": -0.061}}, "eclipsed": {"sites": "AbbA AccA", "energy_over_the_first_hollow_meV_per_cell": {"r²SCAN+rVV10": 56.43, "optB86b-vdW": 59.51, "LDA": 45.48, "HSE06-D3(BJ)": 77.52}, "spacing_A": {"r²SCAN+rVV10": 3.838, "rev-vdW-DF2": 3.72, "optB86b-vdW": 3.717, "LDA": 3.704}, "upward_force_left_on_the_upper_layer_eV_per_A_per_cell": {"HSE06-D3(BJ)": -0.058}}}, "sliding_between_the_hollows": {"methods_agree_on_the_lower_hollow": "yes", "barrier_from_the_lower_hollow_meV_per_cell": {"r²SCAN+rVV10": 12.94, "LDA": 13.11}, "barrier_from_the_lower_hollow_meV_per_A2": {"r²SCAN+rVV10": 1.181, "LDA": 1.227}, "barrier_from_the_higher_hollow_meV_per_cell": {"r²SCAN+rVV10": 9.14, "LDA": 8.0}, "largest_shear_stress_out_of_the_lower_hollow_MPa": {"r²SCAN+rVV10": 269.0, "optB86b-vdW": 265.0, "LDA": 275.0}}, "r²SCAN+rVV10_along_the_long_diagonal": {"shift_from_the_eclipsed_stacking_A": [0.0, 1.027, 2.054, 2.567, 3.08, 3.594, 4.107, 5.134], "energy_meV_per_cell": [56.43, 34.5, 0.0, 6.65, 12.81, 9.49, 3.8, 35.67], "spacing_A": [3.838, 3.578, 3.275, 3.323, 3.369, 3.323, 3.27, 3.58]}, "r²SCAN+rVV10_structure_in_the_first_hollow": {"cell_A": [[3.0805, -1.7785, 0.0], [3.0805, 1.7785, 0.0], [0.0, 0.0, 27.0]], "fractional_positions": {"S": "0.0000 0.0000 0.2658; 0.0000 0.0000 0.4394; 0.3333 0.3333 0.5606; 0.3333 0.3333 0.7342", "Al": "0.3333 0.3333 0.3047; 0.3333 0.3333 0.4005; 0.0000 0.0000 0.5995; 0.0000 0.0000 0.6953"}}, "run_times": ["r²SCAN+rVV10 relaxation in VASP, 6 runs (4 to 8 atoms): 82 to 403 s each on 8 vCPUs (AMD EPYC).", "r²SCAN+rVV10 relaxation in VASP, 5 runs (8 atoms): 251 to 1,039 s each on 16 vCPUs (AMD EPYC).", "r²SCAN+rVV10 single point and bands in VASP, 2 runs (8 atoms): 147 to 148 s each on 16 vCPUs (AMD EPYC).", "r²SCAN+rVV10 single points in VASP, 2 runs (8 atoms): 430 to 705 s each on 8 vCPUs (AMD EPYC, Intel Xeon).", "rev-vdW-DF2 relaxation in VASP, 10 runs (4 to 8 atoms): 41 to 417 s each on 8 vCPUs (AMD EPYC, Intel Xeon).", "rev-vdW-DF2 single point and bands in VASP, 2 runs (8 atoms): 58 to 85 s each on 16 vCPUs (AMD EPYC, Intel Xeon).", "rev-vdW-DF2 single point and bands with spin–orbit coupling in VASP, 2 runs (8 atoms): 127 to 158 s each on 32 vCPUs (AMD EPYC).", "rev-vdW-DF2 single points in VASP, 2 runs (8 atoms): 213 to 214 s each on 8 vCPUs (Intel Xeon).", "optB86b-vdW relaxation in VASP, 10 runs (4 to 8 atoms): 37 to 292 s each on 8 vCPUs (AMD EPYC).", "optB86b-vdW single point and bands in VASP, 2 runs (8 atoms): 49 to 74 s each on 16 vCPUs (AMD EPYC).", "optB86b-vdW single points in VASP, 2 runs (8 atoms): 218 to 242 s each on 8 vCPUs (AMD EPYC).", "LDA relaxation in VASP, 10 runs (4 to 8 atoms): 62 to 257 s each on 8 vCPUs (AMD EPYC, Intel Xeon).", "LDA single point and bands in VASP, 2 runs (8 atoms): 39 to 46 s each on 16 vCPUs (AMD EPYC, Intel Xeon).", "LDA single points in VASP, 2 runs (8 atoms): 175 to 329 s each on 8 vCPUs (AMD EPYC).", "HSE06-D3(BJ) single point in VASP, 4 runs (8 atoms): 397 to 1,078 s each on 32 vCPUs (AMD EPYC, Intel Xeon).", "r²SCAN+rVV10 single points with spin in VASP, 2 runs (8 atoms): 348 to 411 s each on 8 vCPUs (AMD EPYC).", "r²SCAN+rVV10 single points of the layers, together and alone, in VASP, 2 runs (8 atoms): 177 to 240 s each on 8 vCPUs (AMD EPYC).", "r²SCAN+rVV10 relaxation in VASP (8 atoms): 353 s on 32 vCPUs (AMD EPYC)."]}